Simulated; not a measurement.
{"formula": "In3GaO6", "space_group": "R-3", "property": "Seebeck coefficient against doping and temperature", "of": {"carriers": "electrons"}, "method": {"name": "Boltzmann equation at a constant relaxation time, on HSE06's bands with spin–orbit coupling, as our own script fitted them to its levels and r²SCAN's", "program": "The DFT code and BoltzTraP2 26.3.1"}, "notes": ["BoltzTraP2 interpolated the bands from 226 k-points that symmetry leaves distinct, and misses further points near the edges by about 3 meV.", "Each mass is that of one parabolic band with as many electrons and the same conductivity or Seebeck coefficient.", "The values without an axis are for grains of all orientations side by side.", "While one sign of carrier conducts, the coefficient depends on how the relaxation time changes with energy, and not on its length. The second set of values has scattering in proportion to the density of states, which in doped crystals missed measurements by more, nearly always falling short, and sometimes had the wrong sign.", "The highest power factor is sought among the dopings of 10¹⁷ to 10²¹ per cm³ that give the coefficient the carriers' own sign, and leave the Fermi level within 0.5 eV of the gap.", "Doping only moves the Fermi level in the static crystal's bands, which is crude at 10²¹ per cm³. Phonon drag and polarons are left out, and whether the crystal can be so doped or so heated isn't calculated.", "The remaining notes are on the crystal's structure and ground state.", "The gap of an oxide of Zn, Cd, In or tetravalent Sn in r²SCAN is often half the real one."], "caution": "Some of these results are doubtful; see the notes after them.", "structure": {"cell": {"a": 8.94, "c": 10.578}, "sites": [["In", "18f", 0.0426, 0.2667, 0.2067], ["Ga", "3a", 0, 0, 0], ["Ga", "3b", 0, 0, 0.5], ["O", "18f", 0.0241, 0.2036, 0.4026], ["O", "18f", 0.0268, 0.185, 0.883]], "relaxed_in": "r²SCAN", "starting_structure": "a calculated one from the Alexandria database"}, "values": {"net_doping_per_cm3": [1e+18, 1e+19, 1e+20, 1e+21], "seebeck_coefficient_microvolt_per_K": {"300 K": [-305, -129, -33, null], "600 K": [-394, -205, -66, null], "900 K": [-448, -255, -95, null]}, "seebeck_coefficient_with_scattering_by_density_of_states_microvolt_per_K": {"300 K": [-257, -93, -18, null], "600 K": [-345, -160, -37, null], "900 K": [-397, -206, -58, null]}, "seebeck_coefficient_by_axis_microvolt_per_K": {"a": {"300 K": [-305, -129, -33, null], "600 K": [-394, -205, -66, null], "900 K": [-448, -255, -95, null]}, "c": {"300 K": [-305, -129, -33, null], "600 K": [-394, -205, -66, null], "900 K": [-448, -255, -95, null]}}, "conductivity_over_relaxation_time_1e18_per_ohm_m_s": {"300 K": [0.12, 1.2, 11, null], "600 K": [0.12, 1.2, 10, null], "900 K": [0.11, 1.1, 10, null]}, "conductivity_over_relaxation_time_by_axis_1e18_per_ohm_m_s": {"a": {"300 K": [0.12, 1.2, 11, null], "600 K": [0.12, 1.2, 11, null], "900 K": [0.12, 1.1, 10, null]}, "c": {"300 K": [0.12, 1.1, 10, null], "600 K": [0.11, 1.1, 10, null], "900 K": [0.11, 1.1, 9.9, null]}}, "fermi_level_above_the_conduction_band_bottom_eV": {"300 K": [-0.02, 0.06, 0.32, null], "600 K": [-0.11, 0.03, 0.31, null], "900 K": [-0.21, -0.01, 0.3, null]}, "conductivity_mass_in_electron_masses": {"300 K": [0.23, 0.24, 0.27, null], "600 K": [0.24, 0.24, 0.27, null], "900 K": [0.25, 0.25, 0.27, null]}, "seebeck_mass_in_electron_masses": {"300 K": [0.23, 0.23, 0.24, null], "600 K": [0.23, 0.23, 0.24, null], "900 K": [0.23, 0.24, 0.24, null]}, "highest_power_factor_over_relaxation_time_1e10_W_per_m_K2_s": {"300 K": 2.0, "600 K": 5.5, "900 K": 9.9}, "doping_at_that_power_factor_per_cm3": {"300 K": 1e+19, "600 K": 3e+19, "900 K": 5e+19}, "seebeck_coefficient_at_that_power_factor_microvolt_per_K": {"300 K": -132, "600 K": -134, "900 K": -135}, "gap_of_these_bands_eV": 2.99}, "ground_state": {"method": "r²SCAN", "program": "dft", "energy_above_hull_meV_per_atom": 20, "magnetic_order": "none"}, "notes_on_the_results": {"notes": ["The bands are r²SCAN's, corrected by a fit to HSE06's own levels at 36 k-points. Near the edges the fit misses a point that is left out of it by about 3 meV, on average.", "The bands have a gap of 2.99 eV, against a gap of 2.03 eV in r²SCAN with spin–orbit coupling.", "Within 0.3 eV of their bottom, the conduction bands have minima at Γ (one valley).", "A null Seebeck coefficient at one doping is where the Fermi level would lie over 0.5 eV beyond the gap, which wasn't calculated."], "on_the_method": {"known_error": "In our only tests with gaps over 1 eV in r²SCAN, on three oxides and TiCoSb, whose gaps reach 2.2 eV, it fell short of all 14 measured coefficients, typically by a third."}}, "run_times": {"this_property": ["r²SCAN+SOC single point with band energies, 7 runs (20 atoms, 54 k-points): from 8 s (bands at 6 k-points) to 35 s (bands at 65 k-points) on 16 vCPUs (AMD EPYC), summing to 2.4 min.", "Gaussian-process model of a hybrid's correction to the bands, 3 runs: 2 to 3 s each on 4 vCPUs (AMD EPYC), summing to 7 s.", "HSE06+SOC single point with band energies, 4 runs (20 atoms, 3×3×3 k-mesh, light settings): from 78 s (bands at 9 k-points) to 2.0 min (bands at 6 k-points) on 32 vCPUs, summing to 6.2 min.", "BoltzTraP2, band interpolation and Boltzmann transport (20 atoms, 14 bands, 226 irreducible k-points): 8 s on 4 vCPUs (AMD EPYC).", "BoltzTraP2, band interpolation and search for valleys (20 atoms, 14 bands, 226 irreducible k-points): 4 s on 4 vCPUs (AMD EPYC).", "Together these used 4.0 vCPU-hours."]}}